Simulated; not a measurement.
{"formula": "ScTiSbO6", "space_group": "P-31c", "property": "point defect", "of": {"defect": "Al on Ti's site"}, "method": {"name": "HSE06 supercell at one k-point, with the atoms held where r²SCAN left them after a search in PBEsol, and corrected for its size", "program": "VASP 6.6.1, with our DFT code for the band gap and the permittivities, and pydefect 0.10.1 for the correction", "known_error": "Only two deep acceptors' levels were checked, which were 0.06 and 0.13 eV deeper than measured; it binds localised holes less deeply than our study in r²SCAN, by up to 2 eV in the widest gaps."}, "notes": ["Charges from +1 to −1 were calculated, in a supercell of 72 atoms whose images lie 10.2 Å apart. There, at one mean-value k-point, away from Γ, VASP relaxed nine defect structures with PBEsol, and then, with r²SCAN, the best at each charge that the defect held. A relaxation stops, often at its first step in the second functional, once it is predicted to gain under 4 meV more in the first or 8 meV in the second, and that gain is counted. One that runs out of steps may have up to 50 meV left. The size correction (after Kumagai and Oba) uses a static permittivity of 27 to 28 by axis.", "VASP then ran HSE06 on three of the defect's structures and on the perfect cell, with the atoms held. Those are the states that were stable in r²SCAN or might become so, and the hybrid hasn't tested any other charge. The valence-band top is the perfect cell's highest level, moved by r²SCAN's step from its k-point to the true top, and the gap of 4.4 eV is HSE06's by our DFT code. These values leave out spin–orbit coupling, which hardly changes the ground state's gap.", "Only the nearest neighbours are listed, so longer bonds may be left out.", "In such a compound of Ti, HSE06's gap may be too wide as well as too narrow, and the levels' depths err with it.", "The remaining notes are on the crystal's structure and ground state.", "In a wide-gap oxide of Ti, V, Nb, Ta, Mo or W, the gap in r²SCAN is typically 0 to 15% below the measured edge of absorption, by our tests."], "caution": "Some of these results are doubtful; see the notes after them.", "structure": {"cell": {"a": 5.103, "c": 9.12}, "sites": [["Sc", "2b", 0, 0, 0], ["Ti", "2c", "1/3", "2/3", 0.25], ["Sb", "2d", "2/3", "1/3", 0.25], ["O", "12i", 0.0025, 0.3497, 0.1334]], "relaxed_in": "r²SCAN", "starting_structure": "a calculated one from the Alexandria database"}, "values": {"host_band_gap_eV": 4.44, "stable_charges": [0, -1], "further_charges_may_be_stable": true, "transition_levels": [{"charges": "0/-1", "above_valence_band_eV": 0.85, "below_conduction_band_eV": 3.59}]}, "ground_state": {"method": "r²SCAN", "program": "our DFT code", "energy_above_hull_meV_per_atom": 58, "magnetic_order": "none"}, "notes_on_the_results": {"notes": ["As the Fermi level rises through the gap, the defect's charge goes from 0 to −1. (0/−1) lies 0.85 eV above the valence-band top and 3.59 eV below the conduction-band bottom. No positive state was found to be stable in the gap (but no starting structure put a second hole into the first one's distortion).", "Counting from the valence-band top, the study from r²SCAN's energies, in the same gap, has (0/−1) at 1.17 eV. That study's energy at a charge of 0 isn't plain r²SCAN's, whose self-interaction tends to spread a carrier. The trapped hole's energy is taken from its orbital, as calculated in the same structure without that carrier.", "At a charge of −1, it has 6 O at 1.93 Å, where Ti had 6 O at 1.97 Å. At a charge of 0, with one unpaired electron and 88% of the atoms' spin on two O, it has 6 O at 1.87 to 1.93 Å, where Ti had 6 O at 1.97 Å.", "With self-interaction taken out, the study in r²SCAN traps a hole 1.17 eV from the valence-band top, at a charge of 0. Methods can differ by half an eV or more on such a carrier, even on one structure.", "At a charge of +1, r²SCAN's own state would be stable. It is left out, since this method can't put a further hole's energy on the same footing as the trapped first one's, so the defect may well turn positive."]}, "run_times": {"this_property": ["Our DFT code, r²SCAN single point (18 atoms, 48 k-points): 11 s on 4 vCPUs (Intel Xeon).", "Our DFT code, HSE06 single point with band energies (18 atoms, 32 k-points, bands at 1 k-point): 31 s on 16 vCPUs (Intel Xeon).", "Our DFT code, r²SCAN single point with band energies (18 atoms, 144 k-points, bands at 4 k-points): 23 s on 4 vCPUs (Intel Xeon).", "Our DFT code, r²SCAN DFPT Γ-point phonons, permittivity and Born charges with their ground state (18 atoms, 48 k-points, further k-points of its own for the field's response): 26 s on 16 vCPUs (AMD EPYC).", "pydefect, finite-size charge corrections, 15 runs: 2 to 3 s each on 4 vCPUs (AMD EPYC), summing to 33 s.", "Its runs, timed or not, include those on the perfect crystal, and the semilocal search for the defect's structures."]}}